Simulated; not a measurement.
{"formula": "NH4C2HO4", "space_group": "P2_1/c", "property": "relaxed structure and formation energy", "method": {"name": "r²SCAN+rVV10", "program": "dft", "known_error": "On molecular and organic crystals with hydrogen in our tests, none with a Hubbard U, it put 14 formation energies 0.1 eV per atom below their measured enthalpies, and made volumes 5% too small, on average. Its competing phases and elements may have used any of our builds. Put on one zero, their energies agreed within 0.13 meV per atom in nine of ten, but about one magnetic run in fifty ended in another state."}, "notes": ["The hull is built from a list of measured and predicted phases of these elements, in the same method. Most of those were relaxed by a learned potential and then loosely by DFT, which in a few left the potential's cell as it was.", "The formation energy leaves out zero-point energy, which matters with so much hydrogen, and in our tests those of compounds rich in N–H bonds lay 0.06 to 0.19 eV per atom below their measured enthalpies.", "The cohesive energy is relative to free atoms, and not to free molecules.", "A label such as C1 counts that element's sites, in the structure's order.", "The formation energy is relative to graphite, H₂ molecules, O₂ molecules and N₂ molecules.", "In a crystal of molecules, the gap in r²SCAN+rVV10 was typically 35 to 45% narrower than by G₀W₀ in our tests."], "structure": {"cell": {"a": 4.383, "b": 13.51, "c": 7.095, "beta": 98.55}, "sites": [["C", "4e", 0.1011, 0.1748, 0.3873], ["C", "4e", 0.1758, 0.6593, 0.2732], ["H", "4e", 0.0904, 0.5214, 0.751], ["H", "4e", 0.2301, 0.6399, 0.7612], ["H", "4e", 0.2872, 0.5641, 0.5821], ["H", "4e", 0.3859, 0.2304, 0.0113], ["H", "4e", 0.5318, 0.0445, 0.6957], ["O", "4e", 0.191, 0.2328, 0.9114], ["O", "4e", 0.2327, 0.5719, 0.3233], ["O", "4e", 0.2202, 0.1043, 0.4764], ["O", "4e", 0.3175, 0.7353, 0.3409], ["N", "4e", 0.2674, 0.5673, 0.7251]], "relaxed_in": "r²SCAN+rVV10", "before_relaxation": {"source": "a calculated one from the Materials Project", "space_group": "P2_1/c", "cell": {"a": 4.396, "b": 13.69, "c": 7.825, "beta": 101.76}, "sites": [["C", "4e", 0.088, 0.1723, 0.375], ["C", "4e", 0.1914, 0.6565, 0.2833], ["H", "4e", 0.148, 0.5102, 0.6644], ["H", "4e", 0.2004, 0.5848, 0.8348], ["H", "4e", 0.2796, 0.6262, 0.6494], ["H", "4e", 0.3578, 0.2308, 0.0138], ["H", "4e", 0.4894, 0.0416, 0.7311], ["O", "4e", 0.1611, 0.2349, 0.9121], ["O", "4e", 0.2245, 0.5718, 0.3466], ["O", "4e", 0.2273, 0.102, 0.4524], ["O", "4e", 0.3577, 0.7311, 0.3351], ["N", "4e", 0.2865, 0.5658, 0.7275]]}}, "values": {"formation_energy_eV_per_atom": -0.912, "energy_above_hull_meV_per_atom": 65, "cohesive_energy_eV_per_atom": 4.52, "band_gap_eV": 3.47, "gap_is_direct": false, "least_direct_gap_eV": 3.6, "density_g_per_cm3": 1.71, "volume_Å3_per_atom": 8.65, "magnetic_order": "none", "dimensions_of_bonding": 0, "is_polar": false, "nearest_neighbours_Å": {"H–N": 1.02, "H–O": 1.03, "C–O": 1.22}, "neighbours": {"C1 and C2": "2 O at 1.22 to 1.31 Å (125 to 127° apart) and 1 C at 1.55 Å", "H1, H2 and H3": "1 N at 1.03 Å, facing 1 O at 1.80 to 1.91 Å (N–H···O 153 to 166°)", "H4": "1 O at 1.03 Å, facing 1 O at 1.55 Å (O–H···O 176°)", "H5": "1 N at 1.02 Å, facing 1 O at 2.08 Å (N–H···O 136°)", "O1": "1 H at 1.03 Å and 1 C at 1.31 Å", "O2, O3 and O4": "1 C at 1.22 to 1.26 Å", "N": "4 H (1 at 1.02 and 3 at 1.03 Å)"}, "lowest_mixture_of_other_formulas": [{"formula": "NH4HCO3", "space_group": "Pccn", "share_of_atoms": 0.833, "formation_energy_eV_per_atom": -0.965, "structure_is_from": "the Materials Project"}, {"formula": "CO2", "space_group": "Pa-3", "share_of_atoms": 0.125, "formation_energy_eV_per_atom": -1.384, "structure_is_from": "the Materials Project"}, {"formula": "C", "share_of_atoms": 0.042}], "energy_above_that_mixture_meV_per_atom": 65}, "notes_on_the_results": {"notes": ["DFT reaches this structure both by itself and after a learned potential has taken the relaxation's first steps. No distortion of lower symmetry was looked for, except any that an order of spins or orbitals brings, so the crystal may be unstable against one.", "The strongest bonds, judged by their lengths, form separate C₂HO₄ and NH₄ groups, and the shortest contact between those is H–O at 1.55 Å. That joins two of one kind of part, and not parts of different kinds. Between atoms other than H it is O–O at 2.57 Å.", "No moments survive from a start with parallel spins.", "The band gap is indirect, from the zone-boundary point k = (0.5, 0, 0) to Γ. The least direct gap lies at Γ. Here k is in the reciprocal axes of the conventional cell."]}, "run_times": {"relaxation_and_ground_state": ["The learned potential PET-MAD, first guess at the structure, which DFT may not use (48 atoms): 47 s on 4 vCPUs (AMD EPYC).", "r²SCAN+rVV10 single point, 2 runs (48 atoms, 24 k-points, spin-polarised): 10 to 11 s each on 16 vCPUs.", "r²SCAN+rVV10 relaxation, 5 runs (48 atoms): from 9 s (16 k-points, 3 steps) to 30 s (24 k-points, 18 steps) on 16 vCPUs, summing to 89 s.", "r²SCAN+rVV10 single point with band energies, 2 runs (48 atoms, 24 k-points): 9 s (bands at 79 k-points) and 9 s (bands at 20 k-points) on 16 vCPUs (AMD EPYC).", "Together these used 37 vCPU-minutes."]}}